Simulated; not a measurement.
{"formula": "Mg4Mn5Te3O18", "space_group": "C2/c", "property": "magnetic ground state among collinear orders", "method": {"name": "r²SCAN+U (U = 1.7 eV on Mn)", "program": "dft", "known_error": "On oxides and halides with a U in our tests, it told rightly whether a magnet has a net moment or is an antiferromagnet in 158 of 184, missed measured ordered moments by 0.3 μB on average, and gave an order to 10 of 11 that really have none. Its competing phases and elements may have used any of our builds. Put on one zero, their energies agreed within 0.13 meV per atom in nine of ten, but about one magnetic run in fifty ended in another state."}, "notes": ["The moments are spins alone, and a site's is that within a sphere whose radius is about 0.4 of its atom's shortest bond.", "A label such as Mn1 counts that element's sites, in the structure's order.", "The values with spin–orbit coupling rest on a further run, with no atom moved and the spins started along c. All the others leave it out.", "In our tests on oxides of divalent Mn or Ni, the gap in r²SCAN with a U was mostly too narrow, by up to 1.8 eV."], "caution": "Some of these results are doubtful; see the notes after them.", "values": {"magnetic_order": "antiferromagnetic", "kind_of_order_is_decided_in_this_method": true, "net_moment_μB_per_formula_unit": 0.0, "site_moments_μB": {"Mn1": [4.12, -4.12], "Mn2": [4.09, -4.09], "Mn3": [4.08, -4.08], "O6": [0.03, -0.03], "O9": [0.03, -0.03]}, "with_spin_orbit": {"sizes_of_spin_moments_μB": {"Mn": 4.09}}, "without_it_on_the_same_k_points": {"sizes_of_spin_moments_μB": {"Mn": 4.09}}, "list_of_orders": [{"order": "the ground state's order (spins opposed in all of the Mn3–Mn3 pairs at 3.08 Å, all of the Mn2–Mn3 pairs at 3.41 Å and all of the Mn1–Mn2 pairs at 3.72 Å)", "energy_meV_per_magnetic_atom": -14.2}, {"order": "spins opposed in all of the Mn3–Mn3 pairs at 3.08 Å, 3/4 of the Mn2–Mn3 pairs at 3.41 Å and 3/4 of the Mn1–Mn2 pairs at 3.72 Å", "energy_meV_per_magnetic_atom": -13.3}, {"order": "spins opposed in all of the Mn3–Mn3 pairs at 3.08 Å, half of the Mn2–Mn3 pairs at 3.41 Å and half of the Mn1–Mn2 pairs at 3.72 Å", "energy_meV_per_magnetic_atom": -13.0}, {"order": "parallel spins", "energy_meV_per_magnetic_atom": 0}]}, "structure": {"cell": {"a": 15.186, "b": 8.923, "c": 10.546, "beta": 92.18}, "sites": [["Mg", "8f", 0.0262, 0.3496, 0.0526], ["Mg", "8f", 0.2038, 0.143, 0.9269], ["Mn", "4e", 0, 0.801, 0.25], ["Mn", "8f", 0.1409, 0.14, 0.2533], ["Mn", "8f", 0.1605, 0.2656, 0.5581], ["Te", "4a", 0, 0, 0], ["Te", "8f", 0.1631, 0.4994, 0.8063], ["O", "8f", 0.0651, 0.1619, 0.4244], ["O", "8f", 0.0723, 0.0281, 0.6509], ["O", "8f", 0.0754, 0.1602, 0.9435], ["O", "8f", 0.0758, 0.4945, 0.4344], ["O", "8f", 0.1033, 0.3418, 0.7162], ["O", "8f", 0.1043, 0.3515, 0.2022], ["O", "8f", 0.2223, 0.3383, 0.3934], ["O", "8f", 0.2366, 0.3547, 0.9016], ["O", "8f", 0.2537, 0.4877, 0.6806]], "relaxed_in": "r²SCAN+U (U = 1.7 eV on Mn)", "starting_structure": "a calculated one from the Materials Project"}, "ground_state": {"method": "r²SCAN+U", "program": "dft", "energy_above_hull_meV_per_atom": 44}, "notes_on_the_results": {"notes": ["By their coarse meshes of k-points, the list's energies can be several meV off.", "Spins are opposed in all of the Mn3–Mn3 pairs at 3.04 Å and in all of the Mn1–Mn3 pairs at 3.28 Å.", "This is the lowest state found from 81 collinear starts. The list's distances and energies, per Mn, are from rougher runs with fewer k-points, on the structure relaxed from parallel spins. With the two compared states relaxed and with the full k-points, this state lies 14.8 meV per Mn below parallel spins. The list leaves out further states, from −12.8 up."]}}